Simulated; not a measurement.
{"formula": "Pd9CuBi2", "space_group": "P4/mmm", "property": "relaxed structure and formation energy", "method": {"name": "r²SCAN", "program": "dft", "known_error": "On alloys and other crystals with few anions or none in our tests, it missed measured formation enthalpies by 0.05 eV per atom and volumes by 1.5% on average. Its competing phases and elements may have used any of our builds. Put on one zero, their energies agreed within 0.13 meV per atom in nine of ten, but about one magnetic run in fifty ended in another state."}, "notes": ["A learned potential took the relaxation's first steps, and DFT finished it. No distortion of lower symmetry was looked for, except any that an order of spins or orbitals brings, so the crystal may be unstable against one.", "The hull is built from a list of measured and predicted phases of these elements, in the same method. Most of those were relaxed by a learned potential and then loosely by DFT, which in a few left the potential's cell as it was.", "In our tests the cohesive energies of 22 transition metals missed by 0.4 eV per atom on average, and a compound carries its elements' errors in proportion.", "Without spin–orbit coupling, which lowers free atoms of Tl, Pb, Bi and Po, the cohesive energy is too high.", "The states at the Fermi level are averaged over about 0.1 eV.", "A label such as Pd1 counts that element's sites, in the structure's order.", "The formation energy is relative to fcc Pd (ferromagnetic in r²SCAN, unlike the real metal; the moments lower that metal by about 10 meV per Pd atom), fcc Cu and rhombohedral Bi.", "Our list of phases has no other structure of this formula, so none was compared."], "values": {"formation_energy_eV_per_atom": -0.183, "energy_above_hull_meV_per_atom": 18, "cohesive_energy_eV_per_atom": 3.96, "band_gap_eV": 0.0, "states_at_fermi_level_per_eV_per_atom": 0.68, "unenhanced_sommerfeld_coefficient_mJ_per_K2_per_mol_of_atoms": 1.6, "density_g_per_cm3": 12.3, "volume_Å3_per_atom": 16.19, "magnetic_order": "none", "formation_energy_with_spin_orbit_eV_per_atom": -0.143, "band_gap_with_spin_orbit_eV": 0.0, "states_at_fermi_level_with_spin_orbit_per_eV_per_atom": 0.7, "dimensions_of_bonding": 3, "is_polar": false, "nearest_neighbours_Å": {"Pd–Cu": 2.71, "Pd–Pd": 2.71, "Pd–Bi": 2.83}, "neighbours": {"Pd1": "8 Pd at 2.71 Å and 4 Cu at 2.85 Å [cuboctahedron]", "Pd2": "8 Pd at 2.85 Å and 4 Bi at 2.96 Å [cuboctahedron]", "Pd3": "8 Pd (4 at 2.85 and 4 at 2.94 Å) and 4 Bi at 2.86 Å [cuboctahedron]", "Pd4": "8 Pd (2 at 2.71, 4 at 2.85 and 2 at 2.94 Å), 2 Cu at 2.71 Å and 2 Bi at 2.83 Å [cuboctahedron]", "Cu": "12 Pd (8 at 2.71 and 4 at 2.85 Å) [cuboctahedron]", "Bi": "12 Pd (4 at 2.83, 4 at 2.86 and 4 at 2.96 Å) [cuboctahedron]"}, "shortest_distances_of_other_pairs_Å": {"Cu–Bi": 3.79}, "lowest_mixture_of_other_formulas": [{"formula": "Pd5Bi", "space_group": "C2/m", "share_of_atoms": 0.5, "formation_energy_eV_per_atom": -0.195, "structure_is_from": "Alexandria"}, {"formula": "Pd5Cu2Bi", "space_group": "I4/mmm", "share_of_atoms": 0.333, "formation_energy_eV_per_atom": -0.189, "structure_is_by_analogy": true}, {"formula": "Pd3Bi", "space_group": "Pmma", "share_of_atoms": 0.167, "formation_energy_eV_per_atom": -0.239, "structure_is_from": "the Materials Project"}], "energy_above_that_mixture_meV_per_atom": 18}, "structure": {"cell": {"a": 4.037, "c": 11.924}, "sites": [["Pd", "1a", 0, 0, 0], ["Pd", "2e", 0, 0.5, 0.5], ["Pd", "2g", 0, 0, 0.3315], ["Pd", "4i", 0, 0.5, 0.1522], ["Cu", "1c", 0.5, 0.5, 0], ["Bi", "2h", 0.5, 0.5, 0.318]], "relaxed_in": "r²SCAN", "before_relaxation": {"source": "a calculated one from the Alexandria database", "space_group": "P4/mmm", "cell": {"a": 4.084, "c": 12.044}, "sites": [["Pd", "1a", 0, 0, 0], ["Pd", "2e", 0, 0.5, 0.5], ["Pd", "2g", 0, 0, 0.3318], ["Pd", "4i", 0, 0.5, 0.1524], ["Cu", "1c", 0.5, 0.5, 0], ["Bi", "2h", 0.5, 0.5, 0.3183]]}}, "notes_on_the_results": {"notes": ["The values with spin–orbit coupling rest on a further run, with no atom moved. All the others leave it out. In our tests on four compounds of Pb, formation energies lay 0.12 eV per atom below measured enthalpies on average without the coupling, and 0.03 below with it. The coupling's change in the states at the Fermi level is only rough, above all near a band's edge, since its tetrahedra aren't corrected for the bands' curvature.", "The relaxed crystal is itself among the listed phases, one from Alexandria.", "No lower state came from starting with parallel or opposed spins."]}, "run_times": {"relaxation_and_ground_state": ["The learned potential PET-MAD, first guess at the structure, which DFT may not use (12 atoms): 11 s on 4 vCPUs (Intel Xeon).", "r²SCAN single point, 9 runs (12 atoms): from 12 s (243 k-points, light settings) to 26 s (432 k-points) on 4 vCPUs, summing to 2.7 min.", "r²SCAN single point, 3 runs (24 atoms, spin-polarised, light settings): from 8 s (100 k-points) to 32 s (128 k-points) on 16 vCPUs (AMD EPYC), summing to 56 s.", "r²SCAN relaxation (12 atoms, 196 k-points, 5 steps): 10 s on 16 vCPUs (AMD EPYC).", "r²SCAN single point with band energies (12 atoms, 256 k-points, bands at 115 k-points): 12 s on 16 vCPUs (AMD EPYC).", "r²SCAN single point with density of states (12 atoms, 147 k-points, 1,176-point k-mesh for the density of states): 15 s on 16 vCPUs (AMD EPYC).", "r²SCAN+SOC single point with density of states (12 atoms, 147 k-points, 1,176-point k-mesh for the density of states): 30 s on 16 vCPUs (AMD EPYC).", "Together these used 44 vCPU-minutes."]}}